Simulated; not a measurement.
{"formula": "Au5GeSb4", "space_group": "I4/mmm", "property": "relaxed structure and formation energy", "method": {"name": "r²SCAN", "program": "dft", "known_error": "On compounds other than oxides and halides in our tests, it missed measured formation enthalpies by 0.06 eV per atom and volumes by 1.6% on average. Its competing phases and elements may have used any of our builds. Put on one zero, their energies agreed within 0.13 meV per atom in nine of ten, but about one magnetic run in fifty ended in another state."}, "notes": ["A learned potential took the relaxation's first steps, and DFT finished it. No distortion of lower symmetry was looked for, except any that an order of spins or orbitals brings, so the crystal may be unstable against one.", "The values with spin–orbit coupling rest on a further run, with no atom moved. All the others leave it out.", "The hull is built from a list of measured and predicted phases of these elements, in the same method. Most of those were relaxed by a learned potential and then loosely by DFT, which in a few left the potential's cell as it was.", "In our tests the cohesive energies of 22 transition metals missed by 0.4 eV per atom on average, and a compound carries its elements' errors in proportion.", "The states at the Fermi level are averaged over about 0.1 eV.", "A label such as Au1 counts that element's sites, in the structure's order.", "The formation energy is relative to fcc Au, diamond Ge and rhombohedral Sb."], "structure": {"cell": {"a": 3.998, "c": 28.167}, "sites": [["Au", "2a", 0, 0, 0], ["Au", "4e", 0, 0, 0.1997], ["Au", "4e", 0, 0, 0.404], ["Ge", "2b", 0, 0, 0.5], ["Sb", "4e", 0, 0, 0.098], ["Sb", "4e", 0, 0, 0.3003]], "relaxed_in": "r²SCAN", "before_relaxation": {"source": "a calculated one from the Alexandria database", "space_group": "C2/m", "cell": {"a": 5.699, "b": 5.719, "c": 14.438, "beta": 99.31}, "sites": [["Au", "2a", 0, 0, 0], ["Au", "4i", 0.2029, 0, 0.3996], ["Au", "4i", 0.4004, 0, 0.8076], ["Ge", "2b", 0, 0.5, 0], ["Sb", "4i", 0.1013, 0, 0.1961], ["Sb", "4i", 0.2977, 0, 0.6019]]}}, "values": {"formation_energy_eV_per_atom": 0.029, "energy_above_hull_meV_per_atom": 69, "cohesive_energy_eV_per_atom": 3.09, "band_gap_eV": 0.0, "states_at_fermi_level_per_eV_per_atom": 0.46, "unenhanced_sommerfeld_coefficient_mJ_per_K2_per_mol_of_atoms": 1.08, "density_g_per_cm3": 11.39, "volume_Å3_per_atom": 22.51, "magnetic_order": "none", "formation_energy_with_spin_orbit_eV_per_atom": 0.026, "band_gap_with_spin_orbit_eV": 0.0, "states_at_fermi_level_with_spin_orbit_per_eV_per_atom": 0.46, "dimensions_of_bonding": 3, "is_polar": false, "nearest_neighbours_Å": {"Au–Ge": 2.7, "Au–Sb": 2.76}, "neighbours": {"Au1": "2 Sb at 2.76 Å and 4 Ge at 2.83 Å", "Au2": "6 Sb (5 at 2.83 and 1 at 2.86 Å) [octahedron]", "Au3": "1 Ge at 2.70 Å and 5 Sb (4 at 2.83 and 1 at 2.92 Å)", "Ge": "6 Au (2 at 2.70 and 4 at 2.83 Å) [octahedron]", "Sb1": "6 Au (1 at 2.76, 4 at 2.83 and 1 at 2.86 Å) [octahedron]", "Sb2": "6 Au (5 at 2.83 and 1 at 2.92 Å) [octahedron]"}, "shortest_distances_of_other_pairs_Å": {"Au–Au": 3.91, "Ge–Sb": 3.95, "Ge–Ge": 4.0, "Sb–Sb": 4.0}, "lowest_mixture_of_other_formulas": [{"formula": "AuSb2", "space_group": "Pa-3", "share_of_atoms": 0.45, "formation_energy_eV_per_atom": -0.059, "structure_is_from": "the Materials Project"}, {"formula": "AuGeSb", "space_group": "C2", "share_of_atoms": 0.3, "formation_energy_eV_per_atom": -0.046, "structure_is_by_analogy": true}, {"formula": "Au", "share_of_atoms": 0.25}], "energy_above_that_mixture_meV_per_atom": 69}, "notes_on_the_results": {"notes": ["The crystal's relaxation began in space group C2/m with 10 atoms in the primitive cell, and ended within 0.03 Å of the higher symmetry of space group I4/mmm.", "Another structure of this formula, one from Alexandria in space group C2/m, lies 1 meV per atom above the crystal, which counts as a tie, and has nearly the same volume.", "No lower state came from starting with parallel or opposed spins."]}, "run_times": {"relaxation_and_ground_state": ["The learned potential PET-MAD, first guess at the structure, which DFT may not use (10 atoms): 15 s on 4 vCPUs (AMD EPYC).", "r²SCAN single point, 4 runs (10 atoms): from 16 s (48 k-points, spin-polarised) to 20 s (200 k-points, light settings) on 4 vCPUs (AMD EPYC), summing to 72 s.", "r²SCAN single point, 8 runs (spin-polarised, light settings): from 9 s (10 atoms, 192 k-points) to 25 s (20 atoms, 100 k-points) on 16 vCPUs, summing to 2.0 min.", "r²SCAN relaxation, 3 runs (10 atoms): from 24 s (192 k-points, 6 steps) to 27 s (405 k-points, 5 steps) on 16 vCPUs (AMD EPYC), summing to 76 s.", "r²SCAN single point with band energies (10 atoms, 256 k-points, bands at 264 k-points): 19 s on 16 vCPUs (AMD EPYC).", "r²SCAN single point with density of states (10 atoms, 100 k-points, 800-point k-mesh for the density of states): 16 s on 16 vCPUs (AMD EPYC).", "r²SCAN+SOC single point with density of states (10 atoms, 100 k-points, 800-point k-mesh for the density of states): 54 s on 16 vCPUs (AMD EPYC).", "Together these used 82 vCPU-minutes."]}}